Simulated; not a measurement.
{"formula": "Sn5F12", "space_group": "P2_1/c", "property": "spin–orbit splittings at the band edges", "method": {"name": "r²SCAN with spin–orbit coupling", "program": "dft", "known_error": "In our tests on 11 semiconductors with no atom heavier than tellurium, r²SCAN's split-off energies were typically 5% under the measured ones (in Carrier and Wei, arXiv:cond-mat/0403409), while its gaps are usually too narrow, and its spin splittings have had only one test against measurement (Sakano et al., arXiv:1205.3005)."}, "notes": ["The bands, and so the gap, were made self-consistent with spin–orbit coupling, with no atom moved.", "The crystal has an inversion, which with time reversal keeps every level twofold, so no band's spins are split.", "Coordinates of k are in the reciprocal axes of the conventional cell.", "The remaining notes are on the crystal's structure and ground state.", "The gap of a halide in r²SCAN is typically 25 to 35% too narrow, by our tests."], "structure": {"cell": {"a": 8.947, "b": 7.901, "c": 8.061, "beta": 95.1}, "sites": [["Sn", "2a", 0, 0, 0], ["Sn", "4e", 0.2017, 0.0561, 0.5977], ["Sn", "4e", 0.4096, 0.6285, 0.6722], ["F", "4e", 0.0613, 0.1352, 0.1958], ["F", "4e", 0.1407, 0.6805, 0.5892], ["F", "4e", 0.1709, 0.0984, 0.8884], ["F", "4e", 0.3384, 0.555, 0.8995], ["F", "4e", 0.3546, 0.6175, 0.2352], ["F", "4e", 0.3892, 0.2109, 0.6612]], "relaxed_in": "r²SCAN", "starting_structure": "a guess, made by putting other elements into another crystal's structure, and relaxing or resizing it with learned potentials"}, "values": {"r²SCAN_gap_without_the_coupling_eV": 3.9, "r²SCAN_gap_with_the_coupling_eV": 3.89, "valence_top_at": "near k = (0.42, 0, −0.5)", "conduction_bottom_at": "near k = (0.21, 0.46, −0.5)", "valence_spin_splitting_meV": 0, "valence_spin_splitting_coefficient_α_eV_Å": 0, "conduction_spin_splitting_meV": 0, "conduction_spin_splitting_coefficient_α_eV_Å": 0}, "ground_state": {"method": "r²SCAN", "program": "dft", "energy_above_hull_meV_per_atom": 8, "magnetic_order": "none"}, "notes_on_the_results": {"notes": ["Without the coupling, neither edge is a threefold level that lies clear of the other bands, so no split-off energy is given."]}, "run_times": {"this_property": ["r²SCAN+SOC single point with band energies (34 atoms, 3×3×3 k-mesh, with a search for the band edges over many further k-points): 41 s on 16 vCPUs (AMD EPYC)."]}}